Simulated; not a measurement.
{"formula": "CdRh2S4", "space_group": "Fd-3m", "property": "orbital make-up of the electronic states", "method": {"name": "r²SCAN, with Löwdin's projections of the states", "program": "our DFT code", "known_error": "In our tests on 61 crystals, our DFT code and VASP agreed within 0.05 eV on a centre and 1 point on a share nine times in ten, but another choice of orbitals often changes a share by 10 to 60% of itself, and typically moves a centre by 0.1 eV, or by 0.3 for an early metal's d and 0.7 for a metal's p."}, "notes": ["Our DFT code projects the states on free atoms' orbitals, made orthogonal by Löwdin's method, and our own script averages over energy, so counts and shares are approximate.", "A shell's centre is the mean energy of the middle 80% of its filled states, over all its element's atoms, and its marks are the means around their 10% and 90% points. Its count includes its share of the bonds, so a formally empty shell has one too.", "In our tests against measurement (in arXiv:1505.05245 and arXiv:2007.11150), r²SCAN put the d states of Zn and Cd 1.6 to 3.2 eV too high.", "Energies are from the valence-band top, and states are counted down to −12 eV, or −17 for Cd 4d and S 3p. A shell may have gaps between its marks, so its centre is a mean and needn't be a level. Weight in a distant band can pull a mark far out, and the centre too.", "The shares of the highest filled and the lowest empty state are means over any states that are degenerate with them. Those within 0.3 eV can differ, since a flatter band nearby can outweigh that state.", "The rest of the states lies in shells that aren't named, such as most elements' outer s, or in no orbital, as between the atoms. Most metals' empty p shells aren't projected on, so their neighbours' counts and shares take in part of that weight."], "values": {"filled_shells": {"Cd 4d": {"electrons_per_atom": 10.0, "centre_eV": -8.38, "lower_mark_eV": -8.6, "upper_mark_eV": -7.8}, "Rh 4d": {"electrons_per_atom": 7.8, "centre_eV": -2.4, "lower_mark_eV": -5.1, "upper_mark_eV": -0.6}, "S 3p": {"electrons_per_atom": 4.6, "centre_eV": -3.41, "lower_mark_eV": -5.8, "upper_mark_eV": -0.7}}, "shares_within_0.3_eV_of_the_valence_band_top_percent": {"S 3p": 53, "Rh 4d": 43, "Cd 4d": 1, "the rest": 2}, "shares_within_0.3_eV_of_the_conduction_band_bottom_percent": {"Rh 4d": 49, "S 3p": 25, "the rest": 26}, "shares_of_the_highest_filled_state_percent": {"S 3p": 51, "Rh 4d": 46, "Cd 4d": 1, "the rest": 2}, "shares_of_the_lowest_empty_state_percent": {"Rh 4d": 52, "S 3p": 19, "the rest": 29}}, "structure": {"origin_choice": 2, "cell": {"a": 10.201}, "sites": [["Cd", "8a", 0.125, 0.125, 0.125], ["Rh", "16d", 0.5, 0.5, 0.5], ["S", "32e", 0.2677, 0.2677, 0.2677]], "relaxed_in": "r²SCAN", "starting_structure": "a guess, made by putting other elements into a structure that a learned potential had relaxed, and scaling its cell"}, "ground_state": {"method": "r²SCAN", "program": "our DFT code", "energy_above_hull_meV_per_atom": 0, "magnetic_order": "none"}, "notes_on_the_results": {"notes": ["The remaining notes are on the crystal's structure and ground state.", "At its size, the gap in r²SCAN is typically 20 to 40% too narrow, by our tests, and can be under half the real one."]}, "run_times": {"this_property": ["Our DFT code, r²SCAN single point with density of states (14 atoms, 5×5×5 k-mesh, 10×10×10 k-mesh for the density of states): 13 s on 16 vCPUs (AMD EPYC)."]}}